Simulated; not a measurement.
{"material": "amorphous Sn₃₈Ga₃₁Zn₂₃In₈ oxide", "family": "amorphous oxide semiconductors", "design": {"base": "Sn", "second": "Ga", "second_percent": 31, "third": "Zn", "third_percent": 23, "fourth": "In", "fourth_percent": 8}, "nominal_atomic_percent": {"Ga": 12.04, "In": 3.11, "O": 61.17, "Sn": 14.76, "Zn": 8.93}, "method": "One cell of this glass, which learned potentials quenched from the melt and DFT then relaxed. One cell's values scatter about the glass's. Springs kept the hot anions from pairing. So fast a quench leaves more disorder than a real glass has, and the composition may really crystallise or unmix. VASP then calculated the cells in r²SCAN+rVV10 at one k-point, without spin. A cell counts as relaxed if no force is over 0.15 eV/Å. A learned potential proposes how the ions follow a strain or a field, and directions in which it slides are pinned. That can leave one cell's modulus a fifth too high. The moduli are Voigt's averages, an upper bound. Neighbours are counted within 1.32 times the cation's usual distance to its three nearest anions, and their means are over the cations. The mean bond length averages each kind of bond's median. The formation energy is from the elements' crystals and molecules, whose runs had their own cutoff and k-meshes, with no correction. The electrons' responses are plain r²SCAN's. ε∞ is from our DFT code, by perturbation theory on a 3×3×3 mesh, with the cells as VASP had relaxed them. The ions' part of κ is VASP's, with Born charges from a finite field at one k-point. The spectrum is VASP's, of independent electrons on a 3×3×3 mesh, with the empty bands raised by HSE06's shift. Tauc's line is fitted where α is 30,000 to 200,000 per cm, and no gap is given where it ends well below the cells' lowest transitions. The index is at 633 nm, from our DFT code's ε∞, with that spectrum's dispersion.", "check_against_measurements": {"summary": "Against measurements on dense films and bulk glasses of oxides and oxynitrides, this method's mean error, and its root-mean-square error in a change, were: density 1% low and 5% (45 cases); Young's modulus 18% low and 21% (29 cases); index 1% high and 3% (34 cases); dielectric constant κ 3% low and 37% (76 cases); Tauc gap 13% low and 23% (31 cases, and 1 with no value). Over amorphous materials of all sorts, they were 1% high and 2% for 50 bond lengths, and 1% high and 13% for 53 coordination numbers. No formation energy or thermal conductivity was compared. Those cases had ε∞ from VASP's finite field at one k-point, so the index and κ with our DFT code's ε∞ haven't been compared with measurements.", "properties": {"density": {"bar": "met", "least_change_taken_as_resolved": "12%"}, "Young's modulus": {"bar": "missed, with an error in a change of 21% (23% among films), against a bar of 11% and 64% for predicting no change", "least_change_taken_as_resolved": "26%"}, "refractive index": {"bar": "missed, with an error in a change of 4.1% among films, against a bar of 3.5% and 19% for predicting no change", "least_change_taken_as_resolved": "7%"}, "dielectric constant κ": {"bar": "missed, with an error in a change of 37% (45% among films), against a bar of 15% and 90% for predicting no change", "least_change_taken_as_resolved": "57%"}, "mean bond length": {"bar": "missed, with an error in a change of 2.7% among films, against a bar of 2% and 22% for predicting no change", "least_change_taken_as_resolved": "4%"}, "mean coordination number": {"bar": "missed, with an error in a change of 13% (15% among films), against a bar of 10% and 69% for predicting no change", "least_change_taken_as_resolved": "17%"}}}, "atoms_in_the_cell": {"Ga": 13, "In": 3, "O": 63, "Sn": 15, "Zn": 9}, "density_g_per_cm3": 5.915, "youngs_modulus_gpa": 113.956, "mean_coordination": 4.975, "mean_bond_length_angstrom": 1.996, "formation_energy_ev_per_atom": -1.81, "static_dielectric_constant": 12.646, "refractive_index": 2.043, "bulk_modulus_gpa": 98.307, "shear_modulus_gpa": 43.601, "electronic_dielectric_constant": 3.985, "hse06_gap_between_levels_at_gamma_ev": 2.359, "failures": [], "structure_from_the_learned_potential": {"cubic_cell_side_angstrom": 10.917, "positions_angstrom": {"Ga": [[5.247, 3.944, 8.553], [4.071, 7.656, 5.043], [2.517, 2.444, 7.022], [9.165, 5.431, 9.748], [2.694, 9.639, 8.822], [10.59, 7.007, 5.285], [6.556, 6.643, 9.982], [6.74, 0.764, 0.857], [2.627, 3.333, 1.498], [5.529, 9.726, 3.028], [0.162, 5.107, 2.527], [10.09, 0.379, 8.178], [3.757, 6.596, 8.23]], "In": [[2.555, 10.132, 5.73], [1.454, 8.124, 2.677], [0.173, 10.042, 10.82]], "O": [[6.015, 2.521, 9.421], [8.257, 2.007, 4.803], [9.34, 4.263, 6.693], [4.231, 4.119, 1.25], [4.136, 6.389, 6.434], [6.912, 10.059, 1.801], [5.478, 7.229, 0.542], [5.579, 0.228, 4.127], [4.13, 8.348, 8.755], [7.959, 7.496, 2.759], [9.412, 4.352, 2.471], [2.493, 8.351, 4.458], [10.736, 2.611, 4.305], [9.401, 9.142, 0.59], [7.798, 5.763, 8.551], [1.352, 10.003, 1.568], [0.147, 0.893, 9.662], [7.748, 0.35, 10.263], [2.932, 1.699, 2.734], [0.71, 2.855, 7.2], [8.114, 9.535, 4.524], [1.731, 9.108, 7.351], [10.521, 6.681, 9.545], [1.344, 8.528, 9.83], [4.904, 1.127, 0.63], [2.224, 5.966, 8.946], [5.116, 5.658, 9.167], [10.405, 0.491, 6.369], [5.498, 8.072, 3.852], [2.366, 1.895, 0.144], [0.419, 6.38, 6.91], [4.009, 9.562, 2.064], [0.291, 6.649, 1.446], [8.852, 1.773, 7.961], [6.786, 8.387, 9.3], [10.198, 3.943, 9.435], [7.977, 5.943, 0.087], [6.063, 4.033, 6.909], [5.228, 3.185, 4.102], [6.583, 5.646, 4.973], [3.029, 3.968, 5.907], [5.344, 0.009, 8.716], [9.507, 0.186, 3.092], [1.628, 4.025, 2.881], [7.419, 2.149, 1.873], [1.365, 4.332, 0.294], [1.147, 10.688, 4.312], [9.883, 9.572, 8.823], [3.349, 10.248, 10.487], [4.425, 9.254, 6.142], [10.531, 1.964, 1.329], [7.177, 10.654, 6.994], [10.422, 8.542, 3.495], [2.701, 0.562, 8.257], [3.624, 2.992, 8.48], [6.317, 5.21, 2.366], [2.876, 1.312, 5.589], [3.858, 5.918, 3.862], [8.857, 6.492, 5.321], [6.773, 7.687, 6.618], [2.881, 7.072, 1.152], [10.348, 8.631, 6.183], [0.686, 6.125, 4.058]], "Sn": [[8.741, 9.29, 2.432], [10.232, 10.113, 4.81], [7.699, 5.39, 6.632], [7.065, 1.074, 8.518], [9.24, 2.265, 2.873], [3.015, 0.227, 1.395], [1.383, 6.399, 10.685], [4.586, 6.004, 1.895], [5.818, 9.149, 7.626], [0.323, 2.69, 10.59], [7.303, 7.603, 4.671], [9.793, 2.453, 6.094], [4.856, 4.685, 5.32], [4.022, 1.298, 9.63], [0.173, 8.033, 8.054]], "Zn": [[5.952, 3.354, 2.325], [4.192, 8.577, 0.227], [8.088, 5.725, 1.998], [2.107, 4.938, 4.563], [7.213, 0.385, 5.109], [4.299, 1.599, 4.314], [8.202, 9.325, 10.042], [1.437, 1.671, 4.029], [0.238, 4.667, 7.725]]}}, "structure_relaxed_by_dft": {"cubic_cell_side_angstrom": 10.912, "positions_angstrom": {"Ga": [[5.252, 3.945, 8.562], [4.065, 7.644, 5.04], [2.518, 2.422, 7.036], [9.155, 5.421, 9.734], [2.693, 9.636, 8.814], [10.588, 7.02, 5.255], [6.554, 6.647, 9.983], [6.74, 0.764, 0.852], [2.64, 3.327, 1.497], [5.525, 9.717, 3.023], [0.169, 5.088, 2.51], [10.084, 0.377, 8.169], [3.746, 6.588, 8.229]], "In": [[2.547, 10.125, 5.717], [1.455, 8.104, 2.671], [0.174, 10.029, 10.808]], "O": [[6.036, 2.537, 9.446], [8.258, 2.018, 4.81], [9.34, 4.276, 6.699], [4.245, 4.121, 1.235], [4.141, 6.374, 6.434], [6.913, 10.05, 1.797], [5.479, 7.235, 0.552], [5.574, 0.219, 4.14], [4.126, 8.344, 8.764], [7.956, 7.489, 2.765], [9.4, 4.342, 2.48], [2.481, 8.349, 4.457], [10.732, 2.626, 4.31], [9.399, 9.137, 0.595], [7.779, 5.759, 8.542], [1.342, 9.978, 1.565], [0.157, 0.891, 9.655], [7.75, 0.353, 10.246], [2.939, 1.695, 2.731], [0.711, 2.864, 7.203], [8.1, 9.534, 4.52], [1.711, 9.126, 7.343], [10.513, 6.67, 9.506], [1.347, 8.505, 9.823], [4.898, 1.127, 0.637], [2.208, 5.925, 8.935], [5.105, 5.661, 9.179], [10.404, 0.505, 6.358], [5.494, 8.052, 3.842], [2.359, 1.891, 0.141], [0.447, 6.391, 6.877], [3.991, 9.548, 2.066], [0.272, 6.644, 1.43], [8.849, 1.781, 7.953], [6.775, 8.391, 9.291], [10.204, 3.938, 9.439], [7.984, 5.957, 0.094], [6.065, 4.011, 6.906], [5.229, 3.181, 4.093], [6.576, 5.643, 4.97], [3.035, 3.954, 5.914], [5.338, 0.031, 8.712], [9.495, 0.191, 3.093], [1.636, 4.004, 2.89], [7.42, 2.15, 1.874], [1.358, 4.335, 0.305], [1.144, 10.696, 4.298], [9.875, 9.56, 8.823], [3.34, 10.253, 10.482], [4.414, 9.242, 6.151], [10.515, 1.963, 1.326], [7.176, 10.656, 6.997], [10.423, 8.527, 3.503], [2.698, 0.58, 8.249], [3.629, 2.996, 8.495], [6.317, 5.203, 2.376], [2.878, 1.302, 5.583], [3.849, 5.908, 3.861], [8.853, 6.492, 5.327], [6.769, 7.689, 6.62], [2.876, 7.057, 1.138], [10.321, 8.641, 6.181], [0.696, 6.12, 4.037]], "Sn": [[8.74, 9.282, 2.434], [10.229, 10.12, 4.802], [7.694, 5.383, 6.624], [7.063, 1.096, 8.513], [9.233, 2.267, 2.88], [2.997, 0.217, 1.401], [1.374, 6.394, 10.671], [4.593, 6.007, 1.902], [5.817, 9.157, 7.622], [0.331, 2.681, 10.584], [7.301, 7.602, 4.676], [9.798, 2.469, 6.103], [4.857, 4.671, 5.316], [4.019, 1.303, 9.639], [0.164, 8.031, 8.032]], "Zn": [[5.934, 3.343, 2.299], [4.18, 8.568, 0.214], [8.089, 5.72, 2.002], [2.096, 4.924, 4.576], [7.216, 0.4, 5.108], [4.299, 1.598, 4.308], [8.199, 9.314, 10.041], [1.446, 1.696, 4.037], [0.285, 4.69, 7.732]]}}, "run_times": ["r²SCAN response to a field in our DFT code, 4 runs (98 to 103 atoms): 28 to 30 s each on one H100."]}